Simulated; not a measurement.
{"material": "ScPd on AlAs(001)", "family": "metallic compounds on III–V and II–VI semiconductors", "design": {"semiconductor": "AlAs", "face": "(001)", "contact": "ScPd"}, "name": "ScPd on AlAs(001)", "semiconductor": "AlAs", "semiconductor_face": "(001)", "contact": "ScPd", "contact_structure": "relaxed from COD 1523179", "contact_space_group": "Pm-3m", "spin": "none, so any magnetic order is left out", "terminating_element": null, "segregated_element": null, "method": "Periodic cells of alternating semiconductor and contact, each with two interfaces and its own orientation of the contact, which takes the strain. The learned potential PET-MAD chose each cell's endings and arrangement. Our DFT code then relaxed all but the semiconductor's middle in r²SCAN (PAW, 480 eV). A barrier joins r²SCAN's Fermi level to the bulk's HSE06 band edges through the electrostatic potential in that middle, with spin–orbit coupling in the valence edge. It and the interface energy are means of the cell's two interfaces. The interface energy is against the bulk semiconductor and the strained contact, whose strain energy is the learned potential's, at the chemical potentials given, and against the pure element for any added atoms. A relaxation has settled once its forces are under 0.12 eV/Å and the next step promises under 0.03 eV, or once they are under 0.35 eV/Å and two steps have gained under 0.03 eV.", "check_against_measurements": {"summary": "This method failed its comparison with measurements on such contacts. Against 47 published barriers of cleanly laid contacts on III–V crystals, nearly all pure metals and two on an antimony-covered face, it was 0.30 eV off (root mean square), and 0.19 eV too low on average. The difference between two contacts on one crystal was 0.22 eV off, which is worse than the 0.17 eV of predicting none, though the difference between two semiconductors under one metal did beat that. These compounds, the ordered alloys and interface energies are unchecked. So these values are this method's, and aren't known to be a real contact's.", "properties": {}}, "notes": ["arsenic's chemical potential is against its layers as r²SCAN relaxed them, which lie much further apart than in grey arsenic", "every interface is clean and at 0 K; the search lets the outer 3 to 4 Å of each crystal mix, which for a reactive metal can take up most or all of the contact, as that may be only 11 Å thick", "the search is short and can miss the lowest arrangement, and the barriers have no image lowering or band bending", "the k-mesh is shifted to leave out the zone's centre, so states at a band's very edge aren't sampled; a negative barrier means that the Fermi level lies in the band, and its size is rough", "VASP supplied the band edges' small steps from the k-mesh to the true extrema, and the spin–orbit shift"], "caution": "Some of these results are doubtful; see the notes after them.", "electron_barrier_eV": 0.62, "hole_barrier_eV": 1.37, "hse06_band_gap_eV": 1.99, "interface_energy_J_per_m2": 0.31, "values_are": "means over the cells", "cells_without_a_result": 0, "barrier_standard_error_eV": 0.13, "barrier_standard_error_is": "from these cells' scatter", "chemical_potentials_against_the_elements_eV": {"Al": -0.63, "As": -0.63, "Sc": -0.93, "Pd": -0.93}, "cells": [{"contact_face": "(111)", "contact_strains_percent": [3.4, -0.5], "area_angstrom2": 96.7, "formula": "Al48As55Pd29Sc34", "electron_barrier_eV": 0.47, "hole_barrier_eV": 1.52, "interface_energy_J_per_m2": 0.27, "k_mesh": [4, 2, 1], "largest_force_eV_per_angstrom": 0.059, "relaxation_settled": true, "thickest_mixed_layer_angstrom": 1.8, "contact_atoms": 63, "contact_atoms_over_3.6_angstrom_from_the_semiconductors": 32, "structure_from_the_learned_potential": {"lattice_angstrom": [[-8.028, 0.0, 0.0], [-4.014, -12.041, 0.0], [-3.62, -0.369, 36.494]], "species": ["Pd", "Pd", "Pd", "Pd", "Pd", "Sc", "Sc", "Sc", "Sc", "Sc", "Pd", "Pd", "Pd", "As", "Pd", "Sc", "Sc", "Sc", "Sc", "As", "As", "As", "As", "As", "As", "Al", "Al", "Al", "Al", "Al", "Al", "As", "As", "As", "As", "As", "As", "Al", "Al", "Al", "Al", "Al", "Al", "As", "As", "As", "As", "As", "As", "Al", "Al", "Al", "Al", "Al", "Al", "As", "As", "As", "As", "As", "As", "Al", "Al", "Al", "Al", "Al", "Al", "As", "As", "As", "As", "As", "As", "Al", "Al", "Al", "Al", "Al", "Al", "As", "As", "As", "As", "As", "As", "Al", "Al", "Al", "Al", "Al", "Al", "As", "As", "As", "As", "As", "As", "Al", "Al", "Al", "Al", "Al", "Al", "As", "As", "As", "As", "As", "As", "Al", "Al", "Al", "Al", "Al", "Al", "As", "As", "As", "As", "As", "As", "Sc", "Sc", "Sc", "Sc", "Sc", "Pd", "Pd", "Pd", "Pd", "Pd", "Sc", "Sc", "Sc", "Sc", "Sc", "Pd", "Pd", "Pd", "Pd", "Pd", "Sc", "Sc", "Sc", "Sc", "Sc", "Pd", "Pd", "Pd", "Pd", "Pd", "Sc", "Sc", "Sc", "Sc", "Sc", "Pd", "Pd", "Pd", "Pd", "Pd", "Sc", "Sc", "Sc", "Sc", "Sc"], "cartesian_positions_angstrom": [[-2.351, -6.1, -15.527], [-10.372, -10.963, -15.416], [-6.232, -8.43, -15.294], [-2.285, -1.168, -15.225], [-6.143, -3.651, -15.198], [-7.642, -1.286, -14.382], [-7.73, -5.922, -14.373], [-7.759, -10.715, -14.411], [-3.458, -3.709, -14.051], [-3.513, -8.472, -14.151], [-5.025, -6.124, -13.871], [-4.835, -1.269, -13.785], [-4.901, -10.823, -13.835], [-8.867, -8.266, -13.871], [-8.743, -3.524, -13.459], [-6.326, -8.121, -12.33], [-6.112, -3.936, -12.226], [-2.204, -0.35, -12.187], [-10.143, -11.866, -11.99], [-7.994, -1.924, -11.458], [-7.912, -5.924, -11.498], [-4.092, -9.929, -11.525], [-4.147, -5.95, -11.536], [-7.893, -10.228, -11.426], [-4.141, -2.116, -11.406], [-2.02, -5.996, -10.217], [-10.01, -9.844, -9.992], [-2.005, -2.169, -9.91], [-6.002, -6.007, -9.911], [-5.954, -10.128, -9.859], [-6.048, -1.985, -9.788], [-10.021, -7.895, -8.598], [-10.041, -11.918, -8.561], [-2.012, -4.144, -8.556], [-1.981, -0.114, -8.514], [-6.029, -8.053, -8.529], [-6.039, -4.025, -8.455], [-3.994, -8.015, -7.128], [-8.022, -12.032, -7.107], [-8.042, -8.015, -7.111], [-3.993, -4.018, -7.081], [-8.012, -0.005, -7.077], [-8.065, -4.035, -7.071], [-8.03, -6.034, -5.68], [-8.025, -2.016, -5.688], [-4.013, -6.03, -5.693], [-4.013, -1.998, -5.7], [-8.031, -10.026, -5.706], [-4.01, -10.022, -5.705], [-6.021, -10.034, -4.257], [-6.021, -6.021, -4.257], [-10.034, -10.034, -4.257], [-2.007, -6.021, -4.257], [-2.007, -2.007, -4.257], [-6.021, -2.007, -4.257], [-6.021, -8.028, -2.838], [-6.021, -4.014, -2.838], [-10.034, -8.028, -2.838], [-2.007, -4.014, -2.838], [-2.007, 0.0, -2.838], [-6.021, 0.0, -2.838], [-4.014, -12.041, -1.419], [-4.014, -8.028, -1.419], [-8.028, -12.041, -1.419], [-8.028, -8.028, -1.419], [-8.028, -4.014, -1.419], [-4.014, -4.014, -1.419], [-4.014, -10.034, 0.0], [-4.014, -6.021, 0.0], [-8.028, -10.034, 0.0], [-8.028, -6.021, 0.0], [-8.028, -2.007, 0.0], [-4.014, -2.007, 0.0], [-6.021, -2.007, 1.419], [-10.034, -10.034, 1.419], [-2.007, -2.007, 1.419], [-6.021, -10.034, 1.419], [-6.021, -6.021, 1.419], [-2.007, -6.021, 1.419], [-10.034, -12.041, 2.838], [-10.034, -8.028, 2.838], [-6.021, -12.041, 2.838], [-6.021, -8.028, 2.838], [-6.021, -4.014, 2.838], [-2.007, -4.014, 2.838], [-4.014, -4.014, 4.257], [-8.028, -12.041, 4.257], [-8.028, -4.014, 4.257], [-4.014, -12.041, 4.257], [-4.014, -8.028, 4.257], [-8.028, -8.028, 4.257], [-4.016, -2.003, 5.705], [-8.025, -10.038, 5.687], [-8.029, -2.001, 5.688], [-4.011, -10.032, 5.687], [-4.016, -6.025, 5.705], [-8.03, -6.026, 5.689], [-10.031, -10.05, 7.082], [-6.017, -10.019, 7.082], [-6.034, -6.001, 7.097], [-1.998, -1.975, 7.102], [-6.034, -2.026, 7.097], [-10.026, -6.05, 7.102], [-1.981, -4.012, 8.473], [-6.026, -0.014, 8.53], [-6.028, -8.014, 8.529], [-10.005, -8.084, 8.548], [-5.99, -11.985, 8.551], [-6.052, -4.014, 8.571], [-3.98, -4.01, 9.866], [-8.038, -12.018, 9.914], [-4.025, -8.051, 9.912], [-8.074, -4.01, 9.981], [-7.985, -8.07, 9.987], [-11.996, -11.997, 9.99], [-3.837, -6.019, 11.341], [-3.841, -2.007, 11.35], [-8.249, -6.04, 11.5], [-8.241, -1.988, 11.51], [-4.047, -9.988, 11.568], [-8.061, -10.078, 11.572], [-6.019, -11.795, 12.282], [-10.032, -8.276, 12.284], [-2.087, -4.012, 12.443], [-5.98, -1.696, 12.809], [-5.982, -6.292, 12.792], [-7.353, -8.676, 13.761], [-11.361, -11.38, 13.759], [-7.213, -3.993, 13.977], [-3.356, -6.371, 13.918], [-3.357, -1.634, 13.928], [-4.648, -8.965, 14.335], [-8.656, -11.083, 14.359], [-0.642, -1.662, 14.548], [-8.664, -6.344, 14.528], [-4.595, -4.007, 14.812], [-10.035, -8.759, 15.311], [-6.026, -11.279, 15.315], [-1.934, -4.004, 15.424], [-5.964, -1.514, 15.533], [-5.962, -6.52, 15.493], [-7.29, -8.815, 16.42], [-3.284, -6.477, 16.537], [-7.285, -3.991, 16.568], [-3.283, -1.521, 16.542], [-11.318, -11.241, 16.402], [-8.621, -6.41, 17.247], [-4.579, -3.955, 17.537], [-0.578, -1.591, 17.302], [-8.646, -11.164, 17.183], [-4.598, -8.892, 17.138], [-5.962, -11.203, 18.277], [-9.932, -8.85, 18.264], [-5.968, -6.381, 18.295], [-1.916, -3.99, 18.355], [-5.948, -1.587, 18.37], [-7.301, -8.869, 19.422], [-3.301, -6.314, 19.331], [-7.234, -3.944, 19.504], [-3.285, -1.685, 19.345], [-11.348, -11.13, 19.28], [-0.563, -1.584, 20.139], [-8.643, -11.235, 20.093], [-4.613, -8.776, 19.985], [-8.628, -6.413, 20.073], [-4.594, -3.978, 20.32]]}, "structure_relaxed_in_r2scan": {"lattice_angstrom": [[-8.028, 0.0, 0.0], [-4.014, -12.041, 0.0], [-3.564, -0.4, 36.493]], "species": ["Pd", "Pd", "Pd", "Pd", "Pd", "Sc", "Sc", "Sc", "Sc", "Sc", "Pd", "Pd", "Pd", "As", "Pd", "Sc", "Sc", "Sc", "Sc", "As", "As", "As", "As", "As", "As", "Al", "Al", "Al", "Al", "Al", "Al", "As", "As", "As", "As", "As", "As", "Al", "Al", "Al", "Al", "Al", "Al", "As", "As", "As", "As", "As", "As", "Al", "Al", "Al", "Al", "Al", "Al", "As", "As", "As", "As", "As", "As", "Al", "Al", "Al", "Al", "Al", "Al", "As", "As", "As", "As", "As", "As", "Al", "Al", "Al", "Al", "Al", "Al", "As", "As", "As", "As", "As", "As", "Al", "Al", "Al", "Al", "Al", "Al", "As", "As", "As", "As", "As", "As", "Al", "Al", "Al", "Al", "Al", "Al", "As", "As", "As", "As", "As", "As", "Al", "Al", "Al", "Al", "Al", "Al", "As", "As", "As", "As", "As", "As", "Sc", "Sc", "Sc", "Sc", "Sc", "Pd", "Pd", "Pd", "Pd", "Pd", "Sc", "Sc", "Sc", "Sc", "Sc", "Pd", "Pd", "Pd", "Pd", "Pd", "Sc", "Sc", "Sc", "Sc", "Sc", "Pd", "Pd", "Pd", "Pd", "Pd", "Sc", "Sc", "Sc", "Sc", "Sc", "Pd", "Pd", "Pd", "Pd", "Pd", "Sc", "Sc", "Sc", "Sc", "Sc"], "cartesian_positions_angstrom": [[-2.377, -6.104, -15.53], [-10.387, -10.949, -15.408], [-6.215, -8.389, -15.251], [-2.296, -1.175, -15.198], [-6.12, -3.638, -15.184], [-7.626, -1.27, -14.45], [-7.736, -5.883, -14.393], [-7.767, -10.699, -14.45], [-3.451, -3.683, -14.091], [-3.506, -8.461, -14.155], [-5.014, -6.091, -13.857], [-4.824, -1.277, -13.771], [-4.865, -10.819, -13.816], [-8.833, -8.254, -13.873], [-8.757, -3.436, -13.509], [-6.36, -8.112, -12.366], [-6.142, -3.943, -12.299], [-2.243, -0.382, -12.296], [-10.183, -11.896, -12.028], [-8.004, -1.929, -11.426], [-7.896, -5.934, -11.456], [-4.076, -9.91, -11.493], [-4.154, -5.993, -11.499], [-7.892, -10.253, -11.406], [-4.139, -2.163, -11.384], [-2.021, -6.0, -10.216], [-10.006, -9.849, -9.982], [-2.013, -2.146, -9.894], [-6.005, -6.019, -9.906], [-5.949, -10.124, -9.869], [-6.052, -2.002, -9.791], [-10.018, -7.901, -8.575], [-10.036, -11.934, -8.552], [-2.01, -4.133, -8.545], [-1.981, -0.093, -8.494], [-6.026, -8.059, -8.509], [-6.036, -4.031, -8.44], [-3.998, -8.024, -7.131], [-8.023, -12.03, -7.114], [-8.034, -8.021, -7.113], [-3.997, -4.017, -7.091], [-8.01, -0.006, -7.087], [-8.059, -4.036, -7.081], [-8.031, -6.034, -5.663], [-8.025, -2.016, -5.674], [-4.011, -6.029, -5.679], [-4.012, -1.998, -5.684], [-8.032, -10.029, -5.684], [-4.008, -10.026, -5.686], [-6.021, -10.034, -4.257], [-6.021, -6.021, -4.257], [-10.034, -10.034, -4.257], [-2.007, -6.021, -4.257], [-2.007, -2.007, -4.257], [-6.021, -2.007, -4.257], [-6.021, -8.028, -2.838], [-6.021, -4.014, -2.838], [-10.034, -8.028, -2.838], [-2.007, -4.014, -2.838], [-2.007, 0.0, -2.838], [-6.021, 0.0, -2.838], [-4.014, -12.041, -1.419], [-4.014, -8.028, -1.419], [-8.028, -12.041, -1.419], [-8.028, -8.028, -1.419], [-8.028, -4.014, -1.419], [-4.014, -4.014, -1.419], [-4.014, -10.034, 0.0], [-4.014, -6.021, 0.0], [-8.028, -10.034, 0.0], [-8.028, -6.021, 0.0], [-8.028, -2.007, 0.0], [-4.014, -2.007, 0.0], [-6.021, -2.007, 1.419], [-10.034, -10.034, 1.419], [-2.007, -2.007, 1.419], [-6.021, -10.034, 1.419], [-6.021, -6.021, 1.419], [-2.007, -6.021, 1.419], [-10.034, -12.041, 2.838], [-10.034, -8.028, 2.838], [-6.021, -12.041, 2.838], [-6.021, -8.028, 2.838], [-6.021, -4.014, 2.838], [-2.007, -4.014, 2.838], [-4.014, -4.014, 4.257], [-8.028, -12.041, 4.257], [-8.028, -4.014, 4.257], [-4.014, -12.041, 4.257], [-4.014, -8.028, 4.257], [-8.028, -8.028, 4.257], [-4.02, -2.002, 5.69], [-8.028, -10.036, 5.669], [-8.03, -2.002, 5.672], [-4.015, -10.032, 5.669], [-4.021, -6.024, 5.691], [-8.031, -6.024, 5.673], [-10.036, -10.038, 7.092], [-6.022, -10.027, 7.092], [-6.04, -6.004, 7.116], [-2.002, -1.976, 7.109], [-6.038, -2.021, 7.115], [-10.03, -6.049, 7.11], [-2.0, -4.012, 8.458], [-6.034, -0.001, 8.517], [-6.036, -8.023, 8.518], [-10.01, -8.073, 8.537], [-5.994, -11.993, 8.535], [-6.069, -4.012, 8.568], [-3.996, -4.01, 9.884], [-8.048, -12.01, 9.917], [-4.037, -8.052, 9.92], [-8.098, -4.009, 9.991], [-7.987, -8.094, 9.997], [-12.0, -11.968, 9.994], [-3.831, -6.017, 11.319], [-3.835, -2.003, 11.317], [-8.264, -6.054, 11.463], [-8.259, -1.961, 11.467], [-4.052, -9.966, 11.54], [-8.057, -10.1, 11.55], [-6.009, -11.808, 12.322], [-10.011, -8.276, 12.331], [-2.043, -4.008, 12.521], [-6.006, -1.735, 12.812], [-6.011, -6.262, 12.799], [-7.353, -8.648, 13.756], [-11.358, -11.403, 13.729], [-7.239, -3.999, 14.012], [-3.382, -6.342, 13.894], [-3.376, -1.68, 13.898], [-4.644, -8.972, 14.343], [-8.655, -11.08, 14.363], [-0.647, -1.659, 14.586], [-8.674, -6.348, 14.574], [-4.627, -4.012, 14.861], [-10.032, -8.785, 15.242], [-6.026, -11.269, 15.264], [-1.962, -4.008, 15.409], [-5.96, -1.499, 15.531], [-5.962, -6.536, 15.505], [-7.298, -8.816, 16.417], [-3.29, -6.484, 16.52], [-7.302, -3.984, 16.612], [-3.288, -1.523, 16.515], [-11.326, -11.241, 16.381], [-8.641, -6.409, 17.293], [-4.579, -3.981, 17.557], [-0.61, -1.576, 17.341], [-8.682, -11.167, 17.226], [-4.603, -8.89, 17.139], [-5.961, -11.204, 18.255], [-9.921, -8.842, 18.255], [-5.954, -6.387, 18.302], [-1.904, -4.001, 18.366], [-5.928, -1.575, 18.366], [-7.275, -8.888, 19.404], [-3.237, -6.346, 19.298], [-7.182, -3.934, 19.487], [-3.235, -1.662, 19.297], [-11.322, -11.153, 19.223], [-0.516, -1.585, 20.142], [-8.62, -11.234, 20.106], [-4.57, -8.786, 19.966], [-8.589, -6.426, 20.085], [-4.564, -3.987, 20.3]]}}, {"contact_face": "(110)", "contact_strains_percent": [5.6, -0.5], "area_angstrom2": 96.7, "formula": "Al48As55Pd35Sc39", "electron_barrier_eV": 0.4, "hole_barrier_eV": 1.6, "interface_energy_J_per_m2": 0.31, "rough_electron_barriers_at_the_semiconductors_upper_and_lower_faces_from_the_field_in_its_middle_eV": [0.28, 0.51], "k_mesh": [4, 2, 1], "largest_force_eV_per_angstrom": 0.037, "relaxation_settled": true, "thickest_mixed_layer_angstrom": 3.4, "contact_atoms": 74, "contact_atoms_over_3.6_angstrom_from_the_semiconductors": 45, "structure_from_the_learned_potential": {"lattice_angstrom": [[8.028, 0.0, 0.0], [0.0, 12.041, 0.0], [-3.194, -3.9, 38.732]], "species": ["Sc", "Sc", "Sc", "Pd", "Sc", "Sc", "Pd", "Pd", "Sc", "Pd", "Pd", "Pd", "As", "Pd", "Pd", "Pd", "Pd", "Pd", "Sc", "Sc", "Sc", "Sc", "Sc", "Sc", "As", "As", "As", "As", "As", "As", "Sc", "Al", "Al", "Al", "Al", "Al", "Al", "As", "As", "As", "As", "As", "As", "Al", "Al", "Al", "Al", "Al", "Al", "As", "As", "As", "As", "As", "As", "Al", "Al", "Al", "Al", "Al", "Al", "As", "As", "As", "As", "As", "As", "Al", "Al", "Al", "Al", "Al", "Al", "As", "As", "As", "As", "As", "As", "Al", "Al", "Al", "Al", "Al", "Al", "As", "As", "As", "As", "As", "As", "Al", "Al", "Al", "Al", "Al", "Al", "As", "As", "As", "As", "As", "As", "Al", "Al", "Al", "Al", "Al", "Al", "As", "As", "As", "As", "As", "As", "Al", "Al", "Al", "Al", "Al", "Al", "As", "As", "As", "As", "As", "As", "Sc", "Sc", "Sc", "Sc", "Sc", "Sc", "Sc", "Pd", "Sc", "Pd", "Pd", "Pd", "Pd", "Pd", "Pd", "Pd", "Pd", "Pd", "Pd", "Pd", "Sc", "Sc", "Sc", "Sc", "Sc", "Sc", "Sc", "Pd", "Sc", "Pd", "Sc", "Pd", "Sc", "Pd", "Sc", "Pd", "Sc", "Pd", "Sc", "Pd", "Sc", "Pd", "Sc", "Pd", "Sc", "Pd", "Sc", "Pd", "Sc", "Pd"], "cartesian_positions_angstrom": [[2.75, 3.874, -16.102], [5.38, 8.008, -16.021], [0.05, 11.977, -15.893], [0.054, 2.799, -15.892], [2.71, 10.062, -15.896], [5.425, 1.904, -15.851], [2.699, 7.281, -15.884], [5.432, 4.822, -15.856], [0.097, 6.023, -15.883], [0.014, 8.996, -15.821], [5.406, 11.032, -15.756], [2.698, 0.91, -15.735], [1.138, 4.385, -14.074], [4.072, 3.075, -13.895], [6.767, 7.274, -13.923], [4.008, 8.904, -13.847], [1.33, 11.086, -13.765], [6.777, 0.795, -13.744], [3.923, 5.873, -13.703], [6.596, 9.953, -13.461], [4.068, 11.987, -13.391], [1.317, 8.193, -13.338], [1.505, 1.864, -13.307], [6.667, 3.83, -13.299], [5.925, 6.042, -11.956], [2.199, 6.276, -11.835], [3.779, 1.964, -11.588], [4.205, 9.996, -11.505], [0.274, 9.977, -11.486], [7.703, 2.1, -11.464], [4.146, 7.496, -10.58], [1.806, 2.084, -10.066], [6.249, 10.102, -10.045], [5.767, 2.023, -10.028], [2.158, 10.133, -9.998], [6.814, 5.957, -9.691], [1.317, 5.988, -9.649], [1.998, 0.08, -8.597], [5.999, 0.024, -8.592], [6.054, 8.085, -8.548], [2.137, 8.095, -8.527], [5.943, 3.973, -8.52], [1.959, 3.952, -8.482], [8.016, 0.011, -7.152], [4.0, 0.025, -7.144], [7.969, 3.928, -7.091], [0.062, 8.041, -7.099], [3.974, 4.005, -7.087], [4.078, 8.058, -7.017], [4.016, 1.998, -5.684], [4.014, 6.017, -5.68], [4.016, 10.086, -5.681], [8.021, 1.956, -5.663], [8.027, 6.0, -5.725], [8.03, 10.052, -5.708], [6.021, 10.034, -4.257], [6.021, 2.007, -4.257], [6.021, 6.021, -4.257], [2.007, 10.034, -4.257], [2.007, 2.007, -4.257], [2.007, 6.021, -4.257], [6.021, 0.0, -2.838], [6.021, 4.014, -2.838], [6.021, 8.028, -2.838], [2.007, 12.041, -2.838], [2.007, 4.014, -2.838], [2.007, 8.028, -2.838], [0.0, 8.028, -1.419], [0.0, 0.0, -1.419], [0.0, 4.014, -1.419], [4.014, 8.028, -1.419], [4.014, 0.0, -1.419], [4.014, 4.014, -1.419], [0.0, 10.034, 0.0], [0.0, 2.007, 0.0], [0.0, 6.021, 0.0], [4.014, 10.034, 0.0], [4.014, 2.007, 0.0], [4.014, 6.021, 0.0], [2.007, 6.021, 1.419], [2.007, 10.034, 1.419], [2.007, 2.007, 1.419], [6.021, 6.021, 1.419], [6.021, 10.034, 1.419], [6.021, 2.007, 1.419], [2.007, 8.028, 2.838], [2.007, 0.0, 2.838], [2.007, 4.014, 2.838], [6.021, 8.028, 2.838], [6.021, 0.0, 2.838], [6.021, 4.014, 2.838], [4.014, 4.014, 4.257], [4.014, 8.028, 4.257], [4.014, 0.0, 4.257], [8.028, 4.014, 4.257], [8.028, 8.028, 4.257], [8.028, 0.0, 4.257], [4.015, 6.026, 5.683], [3.99, 10.048, 5.712], [4.044, 1.985, 5.694], [8.024, 6.029, 5.675], [8.04, 10.043, 5.722], [8.01, 1.99, 5.71], [1.999, 6.105, 7.056], [2.024, 1.887, 7.052], [6.026, 5.965, 7.064], [6.007, 10.154, 7.087], [6.017, 1.942, 7.158], [2.007, 10.069, 7.17], [2.029, 4.003, 8.29], [5.986, 8.051, 8.371], [6.026, 3.989, 8.557], [2.0, 8.037, 8.623], [2.026, 12.038, 8.657], [6.022, -0.001, 8.701], [0.175, 3.922, 9.785], [3.864, 4.054, 9.816], [7.829, 8.105, 9.879], [4.182, 8.042, 9.941], [0.037, 0.026, 10.12], [4.0, 0.02, 10.16], [-0.012, 5.938, 11.204], [3.901, 2.21, 11.416], [3.993, 5.971, 11.482], [0.111, 2.159, 11.55], [4.031, 9.923, 11.558], [0.152, 9.961, 11.583], [1.924, 7.734, 11.623], [6.042, 4.082, 11.66], [2.213, 3.992, 13.157], [7.584, 0.059, 13.409], [4.896, 8.098, 13.469], [2.219, 10.178, 13.594], [7.632, 6.119, 13.85], [7.543, 9.013, 13.883], [4.878, 2.001, 13.857], [4.945, 11.103, 13.884], [7.456, 3.13, 13.911], [4.961, 5.091, 13.94], [2.199, 1.066, 13.92], [2.216, 7.172, 14.112], [3.456, 3.21, 15.812], [0.86, 11.136, 15.854], [0.968, 4.937, 15.86], [6.155, 7.249, 15.881], [6.336, 0.913, 15.883], [3.571, 9.116, 15.914], [6.232, 10.112, 15.99], [0.888, 2.066, 15.984], [3.53, 0.036, 16.007], [3.57, 6.072, 16.068], [6.23, 4.09, 16.073], [0.878, 8.189, 16.084], [2.253, 10.121, 18.257], [4.902, 11.131, 18.289], [2.214, 4.08, 18.262], [4.879, 5.122, 18.352], [7.59, 0.07, 18.258], [2.224, 1.087, 18.334], [4.894, 8.104, 18.249], [7.574, 9.101, 18.35], [7.581, 6.109, 18.186], [2.217, 7.134, 18.373], [4.88, 2.071, 18.168], [7.596, 3.067, 18.328], [0.884, 8.112, 20.599], [3.581, 9.152, 20.549], [0.873, 2.087, 20.596], [3.578, 3.014, 20.486], [6.232, 10.057, 20.543], [0.95, 11.06, 20.451], [3.55, 6.117, 20.589], [6.222, 7.068, 20.494], [6.214, 4.104, 20.541], [0.84, 5.176, 20.451], [3.596, 0.076, 20.606], [6.202, 1.154, 20.439]]}, "structure_relaxed_in_r2scan": {"lattice_angstrom": [[8.028, 0.0, 0.0], [0.0, 12.041, 0.0], [-3.249, -3.895, 38.687]], "species": ["Sc", "Sc", "Sc", "Pd", "Sc", "Sc", "Pd", "Pd", "Sc", "Pd", "Pd", "Pd", "As", "Pd", "Pd", "Pd", "Pd", "Pd", "Sc", "Sc", "Sc", "Sc", "Sc", "Sc", "As", "As", "As", "As", "As", "As", "Sc", "Al", "Al", "Al", "Al", "Al", "Al", "As", "As", "As", "As", "As", "As", "Al", "Al", "Al", "Al", "Al", "Al", "As", "As", "As", "As", "As", "As", "Al", "Al", "Al", "Al", "Al", "Al", "As", "As", "As", "As", "As", "As", "Al", "Al", "Al", "Al", "Al", "Al", "As", "As", "As", "As", "As", "As", "Al", "Al", "Al", "Al", "Al", "Al", "As", "As", "As", "As", "As", "As", "Al", "Al", "Al", "Al", "Al", "Al", "As", "As", "As", "As", "As", "As", "Al", "Al", "Al", "Al", "Al", "Al", "As", "As", "As", "As", "As", "As", "Al", "Al", "Al", "Al", "Al", "Al", "As", "As", "As", "As", "As", "As", "Sc", "Sc", "Sc", "Sc", "Sc", "Sc", "Sc", "Pd", "Sc", "Pd", "Pd", "Pd", "Pd", "Pd", "Pd", "Pd", "Pd", "Pd", "Pd", "Pd", "Sc", "Sc", "Sc", "Sc", "Sc", "Sc", "Sc", "Pd", "Sc", "Pd", "Sc", "Pd", "Sc", "Pd", "Sc", "Pd", "Sc", "Pd", "Sc", "Pd", "Sc", "Pd", "Sc", "Pd", "Sc", "Pd", "Sc", "Pd", "Sc", "Pd"], "cartesian_positions_angstrom": [[2.807, 3.853, -16.095], [5.395, 7.991, -15.985], [0.077, 11.975, -15.888], [0.116, 2.794, -15.887], [2.745, 10.075, -15.867], [5.471, 1.886, -15.839], [2.717, 7.31, -15.855], [5.472, 4.797, -15.833], [0.126, 6.061, -15.89], [0.018, 8.999, -15.81], [5.431, 11.026, -15.748], [2.73, 0.902, -15.723], [1.186, 4.424, -14.072], [4.172, 3.066, -13.852], [6.806, 7.285, -13.862], [4.023, 8.903, -13.787], [1.372, 11.13, -13.724], [6.775, 0.766, -13.689], [3.868, 5.828, -13.722], [6.621, 9.952, -13.506], [4.084, 11.993, -13.39], [1.327, 8.203, -13.371], [1.54, 1.899, -13.326], [6.727, 3.915, -13.329], [5.857, 6.03, -11.944], [2.171, 6.3, -11.811], [3.77, 1.975, -11.564], [4.204, 10.048, -11.467], [0.264, 9.978, -11.473], [7.695, 2.102, -11.484], [4.111, 7.535, -10.624], [1.788, 2.062, -10.08], [6.252, 10.103, -10.042], [5.764, 2.012, -10.043], [2.14, 10.126, -9.988], [6.774, 5.962, -9.698], [1.286, 6.001, -9.638], [1.993, 0.074, -8.579], [6.001, 0.021, -8.577], [6.045, 8.088, -8.537], [2.112, 8.096, -8.501], [5.936, 3.961, -8.522], [1.955, 3.946, -8.496], [8.014, 0.01, -7.145], [4.0, 0.023, -7.142], [7.966, 3.926, -7.106], [0.043, 8.04, -7.096], [3.967, 4.007, -7.101], [4.065, 8.052, -7.032], [4.013, 2.005, -5.675], [4.014, 6.015, -5.674], [4.016, 10.076, -5.673], [8.021, 1.967, -5.652], [8.024, 5.996, -5.713], [8.026, 10.049, -5.691], [6.021, 10.034, -4.257], [6.021, 2.007, -4.257], [6.021, 6.021, -4.257], [2.007, 10.034, -4.257], [2.007, 2.007, -4.257], [2.007, 6.021, -4.257], [6.021, 0.0, -2.838], [6.021, 4.014, -2.838], [6.021, 8.028, -2.838], [2.007, 12.041, -2.838], [2.007, 4.014, -2.838], [2.007, 8.028, -2.838], [0.0, 8.028, -1.419], [0.0, 0.0, -1.419], [0.0, 4.014, -1.419], [4.014, 8.028, -1.419], [4.014, 0.0, -1.419], [4.014, 4.014, -1.419], [0.0, 10.034, 0.0], [0.0, 2.007, 0.0], [0.0, 6.021, 0.0], [4.014, 10.034, 0.0], [4.014, 2.007, 0.0], [4.014, 6.021, 0.0], [2.007, 6.021, 1.419], [2.007, 10.034, 1.419], [2.007, 2.007, 1.419], [6.021, 6.021, 1.419], [6.021, 10.034, 1.419], [6.021, 2.007, 1.419], [2.007, 8.028, 2.838], [2.007, 0.0, 2.838], [2.007, 4.014, 2.838], [6.021, 8.028, 2.838], [6.021, 0.0, 2.838], [6.021, 4.014, 2.838], [4.014, 4.014, 4.257], [4.014, 8.028, 4.257], [4.014, 0.0, 4.257], [8.028, 4.014, 4.257], [8.028, 8.028, 4.257], [8.028, 0.0, 4.257], [4.026, 6.025, 5.672], [3.995, 10.044, 5.699], [4.051, 1.987, 5.682], [8.033, 6.027, 5.66], [8.049, 10.043, 5.708], [8.012, 1.989, 5.696], [2.009, 6.085, 7.068], [2.029, 1.901, 7.063], [6.041, 5.964, 7.079], [6.017, 10.133, 7.1], [6.024, 1.942, 7.173], [2.016, 10.055, 7.186], [2.042, 3.999, 8.308], [6.006, 8.039, 8.385], [6.05, 3.988, 8.549], [2.016, 8.018, 8.608], [2.041, 12.04, 8.636], [6.024, -0.014, 8.686], [0.182, 3.906, 9.806], [3.901, 4.044, 9.822], [7.86, 8.075, 9.887], [4.183, 8.016, 9.944], [0.05, 0.012, 10.108], [4.006, 0.013, 10.168], [0.009, 5.91, 11.235], [3.952, 2.201, 11.406], [4.003, 5.952, 11.446], [0.196, 2.113, 11.506], [4.03, 9.916, 11.528], [0.157, 9.96, 11.557], [1.938, 7.74, 11.693], [6.076, 4.053, 11.802], [2.188, 4.072, 13.143], [7.536, 0.059, 13.439], [4.883, 8.169, 13.534], [2.205, 10.234, 13.594], [7.581, 6.157, 13.876], [7.505, 9.002, 13.835], [4.823, 1.972, 13.888], [4.924, 11.144, 13.863], [7.532, 2.926, 13.875], [4.782, 5.296, 13.895], [2.121, 1.122, 13.862], [2.233, 7.118, 14.119], [3.438, 3.295, 15.778], [0.851, 11.163, 15.827], [0.963, 4.854, 15.794], [6.13, 7.312, 15.894], [6.345, 0.897, 15.887], [3.534, 9.099, 15.915], [6.207, 10.139, 15.985], [0.882, 2.05, 16.009], [3.506, 0.05, 15.995], [3.542, 6.099, 16.14], [6.2, 4.097, 15.93], [0.849, 8.244, 16.041], [2.235, 10.141, 18.234], [4.891, 11.165, 18.279], [2.214, 4.069, 18.274], [4.945, 5.096, 18.301], [7.571, 0.082, 18.282], [2.223, 1.089, 18.334], [4.889, 8.119, 18.262], [7.561, 9.097, 18.323], [7.597, 6.091, 18.1], [2.188, 7.231, 18.352], [4.879, 2.101, 18.119], [7.573, 3.106, 18.264], [0.863, 8.109, 20.568], [3.57, 9.177, 20.534], [0.856, 2.102, 20.587], [3.545, 2.97, 20.483], [6.215, 10.048, 20.531], [0.927, 11.011, 20.449], [3.532, 6.106, 20.548], [6.208, 7.037, 20.478], [6.213, 4.118, 20.504], [0.85, 5.227, 20.435], [3.583, 0.076, 20.584], [6.196, 1.215, 20.424]]}}, {"contact_face": "(110)", "contact_strains_percent": [5.6, -0.5], "area_angstrom2": 96.7, "formula": "Al48As55Pd35Sc36", "electron_barrier_eV": 0.97, "hole_barrier_eV": 1.02, "interface_energy_J_per_m2": 0.31, "rough_electron_barriers_at_the_semiconductors_upper_and_lower_faces_from_the_field_in_its_middle_eV": [1.07, 0.87], "k_mesh": [6, 2, 1], "largest_force_eV_per_angstrom": 0.111, "relaxation_settled": true, "thickest_mixed_layer_angstrom": 0.7, "contact_atoms": 71, "contact_atoms_over_3.6_angstrom_from_the_semiconductors": 44, "structure_from_the_learned_potential": {"lattice_angstrom": [[4.014, 4.014, 0.0], [-12.041, 12.041, 0.0], [1.153, -4.721, 38.066]], "species": ["Sc", "Sc", "Sc", "Pd", "Sc", "Sc", "Pd", "Pd", "Sc", "Pd", "Pd", "Pd", "Pd", "Pd", "Pd", "Pd", "Pd", "Sc", "Pd", "Sc", "Sc", "Sc", "Sc", "Sc", "As", "As", "As", "As", "As", "As", "Al", "Al", "Al", "Al", "Al", "Al", "As", "As", "As", "As", "As", "As", "Al", "Al", "Al", "Al", "Al", "Al", "As", "As", "As", "As", "As", "As", "Al", "Al", "Al", "Al", "Al", "Al", "As", "As", "As", "As", "As", "As", "Al", "Al", "Al", "Al", "Al", "Al", "As", "As", "As", "As", "As", "As", "Al", "Al", "Al", "Al", "Al", "Al", "As", "As", "As", "As", "As", "As", "Al", "Al", "Al", "Al", "Al", "Al", "As", "As", "As", "As", "As", "As", "Al", "Al", "Al", "Al", "Al", "Al", "As", "As", "As", "As", "As", "As", "Al", "Al", "Al", "Al", "Al", "Al", "As", "As", "As", "As", "As", "As", "Sc", "Sc", "Sc", "Sc", "Sc", "Sc", "Pd", "Pd", "Pd", "Pd", "Pd", "As", "Pd", "Pd", "Pd", "Pd", "Pd", "Pd", "Sc", "Sc", "Sc", "Sc", "Sc", "Sc", "Sc", "Pd", "Sc", "Pd", "Sc", "Pd", "Sc", "Pd", "Sc", "Pd", "Sc", "Pd", "Sc", "Pd", "Sc", "Pd", "Sc", "Pd", "Sc", "Pd", "Sc", "Pd", "Sc", "Pd"], "cartesian_positions_angstrom": [[-7.066, 10.866, -15.758], [-3.722, 10.213, -15.669], [-4.234, 5.692, -15.622], [-3.051, 3.212, -15.518], [-10.409, 11.514, -15.521], [2.36, 3.99, -15.483], [-5.052, 12.867, -15.545], [-5.765, 8.233, -15.565], [-0.719, 4.96, -15.431], [-2.184, 7.647, -15.482], [-8.246, 13.487, -15.443], [0.301, 1.996, -15.327], [-2.056, 10.006, -13.652], [-2.489, 5.37, -13.586], [-5.499, 10.552, -13.671], [-8.501, 11.235, -13.613], [0.662, 3.95, -13.222], [-1.722, 2.354, -13.266], [3.882, 3.925, -13.216], [-9.909, 13.623, -13.091], [-4.029, 7.969, -13.19], [-6.547, 13.193, -13.078], [-7.408, 8.378, -13.157], [-0.655, 7.73, -13.025], [-4.04, 10.104, -11.518], [0.162, 5.764, -11.487], [-3.972, 5.919, -11.457], [-8.225, 10.133, -11.386], [0.075, 1.909, -11.374], [-8.087, 14.317, -11.243], [-6.07, 10.072, -10.049], [-1.942, 5.938, -10.034], [-2.018, 10.032, -10.042], [2.058, 5.958, -9.911], [-6.084, 14.128, -9.825], [1.991, 2.027, -9.809], [-1.993, 7.992, -8.622], [-6.025, 8.04, -8.609], [-6.039, 12.038, -8.538], [-1.988, 3.982, -8.544], [1.999, 4.024, -8.43], [-10.032, 12.078, -8.404], [-4.008, 8.017, -7.166], [-8.012, 8.009, -7.138], [-0.015, 8.038, -7.142], [-7.994, 12.025, -7.05], [-0.029, 4.035, -7.06], [4.007, 4.02, -7.024], [-8.024, 10.002, -5.683], [-8.022, 14.039, -5.658], [-4.016, 6.025, -5.711], [-4.008, 10.016, -5.713], [-0.005, 2.025, -5.659], [-0.007, 6.049, -5.684], [-6.021, 6.021, -4.257], [-6.021, 10.034, -4.257], [-2.007, 2.007, -4.257], [-2.007, 6.021, -4.257], [-10.034, 10.034, -4.257], [2.007, 2.007, -4.257], [-6.021, 8.028, -2.838], [-6.021, 12.041, -2.838], [-2.007, 4.014, -2.838], [-2.007, 8.028, -2.838], [-10.034, 12.041, -2.838], [2.007, 4.014, -2.838], [-4.014, 4.014, -1.419], [-4.014, 8.028, -1.419], [0.0, 0.0, -1.419], [0.0, 4.014, -1.419], [-8.028, 8.028, -1.419], [-8.028, 12.041, -1.419], [-4.014, 6.021, 0.0], [-4.014, 10.034, 0.0], [0.0, 2.007, 0.0], [0.0, 6.021, 0.0], [-8.028, 10.034, 0.0], [-8.028, 14.048, 0.0], [-2.007, 2.007, 1.419], [-2.007, 6.021, 1.419], [-10.034, 10.034, 1.419], [2.007, 2.007, 1.419], [-6.021, 6.021, 1.419], [-6.021, 10.034, 1.419], [-2.007, 4.014, 2.838], [-2.007, 8.028, 2.838], [-10.034, 12.041, 2.838], [2.007, 4.014, 2.838], [-6.021, 8.028, 2.838], [-6.021, 12.041, 2.838], [0.0, 0.0, 4.257], [0.0, 4.014, 4.257], [-8.028, 8.028, 4.257], [-8.028, 12.041, 4.257], [-4.014, 4.014, 4.257], [-4.014, 8.028, 4.257], [0.018, 1.996, 5.704], [0.027, 6.004, 5.678], [-8.05, 10.049, 5.689], [-8.045, 14.053, 5.705], [-4.004, 6.012, 5.656], [-4.028, 10.05, 5.66], [-1.995, 5.98, 7.062], [-6.022, 6.033, 7.047], [-6.026, 10.089, 7.08], [2.023, 5.98, 7.115], [-10.053, 10.062, 7.117], [-10.037, 14.042, 7.16], [-2.024, 8.009, 8.396], [-5.984, 8.064, 8.422], [-2.014, 3.97, 8.512], [-6.008, 12.09, 8.56], [-10.039, 12.033, 8.624], [1.99, 3.998, 8.623], [-0.07, 8.022, 9.843], [-3.989, 8.022, 9.856], [-7.93, 8.055, 9.879], [-0.072, 4.014, 10.013], [-7.994, 12.037, 10.014], [-8.043, 16.032, 10.055], [-4.108, 5.986, 11.216], [-3.819, 10.058, 11.199], [-0.298, 6.102, 11.358], [-7.732, 9.972, 11.453], [-0.024, 2.034, 11.558], [-8.084, 14.003, 11.603], [-2.357, 5.718, 13.148], [-5.949, 6.128, 13.126], [-5.458, 10.506, 13.148], [0.978, 4.897, 13.278], [-8.57, 11.716, 13.214], [-11.901, 12.082, 13.303], [1.967, 2.202, 13.431], [-6.409, 13.52, 13.563], [-0.162, 7.59, 13.633], [-1.074, 2.934, 13.693], [-7.592, 8.601, 13.651], [-3.907, 8.089, 13.862], [-10.175, 11.876, 15.553], [-4.071, 5.897, 15.535], [-6.914, 11.2, 15.548], [-3.746, 10.366, 15.49], [2.522, 4.396, 15.604], [-0.746, 5.169, 15.606], [-8.196, 13.864, 15.621], [0.514, 2.453, 15.728], [-8.936, 9.185, 15.757], [-1.996, 7.894, 15.705], [-2.774, 3.195, 15.749], [-5.776, 8.379, 15.74], [0.881, 4.832, 17.945], [-1.129, 2.839, 18.054], [-11.84, 12.171, 17.949], [-9.769, 14.185, 17.994], [-2.499, 5.519, 17.887], [-0.476, 7.464, 18.029], [-5.2, 10.825, 17.874], [-7.281, 8.91, 18.105], [-5.884, 6.144, 17.954], [-3.868, 8.151, 17.871], [-8.503, 11.551, 17.951], [-6.589, 13.579, 18.038], [0.557, 2.516, 20.256], [2.624, 4.529, 20.217], [-8.175, 13.866, 20.416], [-10.14, 11.854, 20.17], [-2.812, 3.185, 20.221], [-0.826, 5.195, 20.199], [-5.538, 8.528, 20.198], [-3.647, 10.544, 20.12], [-2.225, 7.81, 20.176], [-4.168, 5.782, 20.099], [-8.93, 9.148, 20.285], [-6.895, 11.174, 20.27]]}, "structure_relaxed_in_r2scan": {"lattice_angstrom": [[4.014, 4.014, 0.0], [-12.041, 12.041, 0.0], [1.161, -4.749, 38.017]], "species": ["Sc", "Sc", "Sc", "Pd", "Sc", "Sc", "Pd", "Pd", "Sc", "Pd", "Pd", "Pd", "Pd", "Pd", "Pd", "Pd", "Pd", "Sc", "Pd", "Sc", "Sc", "Sc", "Sc", "Sc", "As", "As", "As", "As", "As", "As", "Al", "Al", "Al", "Al", "Al", "Al", "As", "As", "As", "As", "As", "As", "Al", "Al", "Al", "Al", "Al", "Al", "As", "As", "As", "As", "As", "As", "Al", "Al", "Al", "Al", "Al", "Al", "As", "As", "As", "As", "As", "As", "Al", "Al", "Al", "Al", "Al", "Al", "As", "As", "As", "As", "As", "As", "Al", "Al", "Al", "Al", "Al", "Al", "As", "As", "As", "As", "As", "As", "Al", "Al", "Al", "Al", "Al", "Al", "As", "As", "As", "As", "As", "As", "Al", "Al", "Al", "Al", "Al", "Al", "As", "As", "As", "As", "As", "As", "Al", "Al", "Al", "Al", "Al", "Al", "As", "As", "As", "As", "As", "As", "Sc", "Sc", "Sc", "Sc", "Sc", "Sc", "Pd", "Pd", "Pd", "Pd", "Pd", "As", "Pd", "Pd", "Pd", "Pd", "Pd", "Pd", "Sc", "Sc", "Sc", "Sc", "Sc", "Sc", "Sc", "Pd", "Sc", "Pd", "Sc", "Pd", "Sc", "Pd", "Sc", "Pd", "Sc", "Pd", "Sc", "Pd", "Sc", "Pd", "Sc", "Pd", "Sc", "Pd", "Sc", "Pd", "Sc", "Pd"], "cartesian_positions_angstrom": [[-7.12, 10.832, -15.687], [-3.732, 10.191, -15.646], [-4.219, 5.728, -15.615], [-3.021, 3.242, -15.527], [-10.415, 11.524, -15.518], [2.378, 4.013, -15.482], [-5.052, 12.794, -15.505], [-5.757, 8.214, -15.524], [-0.704, 4.974, -15.45], [-2.194, 7.67, -15.464], [-8.282, 13.478, -15.452], [0.308, 2.039, -15.329], [-2.031, 9.997, -13.609], [-2.437, 5.382, -13.572], [-5.517, 10.52, -13.621], [-8.494, 11.341, -13.518], [0.577, 4.03, -13.193], [-1.704, 2.35, -13.3], [3.913, 3.928, -13.162], [-9.968, 13.698, -13.156], [-4.002, 7.958, -13.17], [-6.553, 13.22, -13.134], [-7.42, 8.326, -13.16], [-0.608, 7.71, -13.103], [-3.996, 10.088, -11.487], [0.168, 5.834, -11.437], [-4.016, 5.886, -11.454], [-8.195, 10.054, -11.374], [0.06, 1.953, -11.348], [-8.104, 14.212, -11.258], [-6.042, 10.06, -10.049], [-1.96, 5.953, -10.052], [-2.005, 10.023, -10.003], [2.076, 5.972, -9.899], [-6.089, 14.106, -9.851], [1.972, 2.03, -9.819], [-2.003, 7.985, -8.602], [-6.019, 8.042, -8.592], [-6.036, 12.03, -8.542], [-1.996, 4.004, -8.544], [2.003, 4.024, -8.432], [-10.036, 12.064, -8.432], [-4.009, 8.016, -7.153], [-8.013, 8.012, -7.138], [-0.016, 8.034, -7.14], [-8.003, 12.023, -7.068], [-0.028, 4.035, -7.071], [4.01, 4.015, -7.036], [-8.026, 10.004, -5.682], [-8.023, 14.034, -5.66], [-4.017, 6.022, -5.701], [-4.009, 10.02, -5.705], [-0.004, 2.024, -5.659], [-0.005, 6.048, -5.678], [-6.021, 6.021, -4.257], [-6.021, 10.034, -4.257], [-2.007, 2.007, -4.257], [-2.007, 6.021, -4.257], [-10.034, 10.034, -4.257], [2.007, 2.007, -4.257], [-6.021, 8.028, -2.838], [-6.021, 12.041, -2.838], [-2.007, 4.014, -2.838], [-2.007, 8.028, -2.838], [-10.034, 12.041, -2.838], [2.007, 4.014, -2.838], [-4.014, 4.014, -1.419], [-4.014, 8.028, -1.419], [0.0, 0.0, -1.419], [0.0, 4.014, -1.419], [-8.028, 8.028, -1.419], [-8.028, 12.041, -1.419], [-4.014, 6.021, 0.0], [-4.014, 10.034, 0.0], [0.0, 2.007, 0.0], [0.0, 6.021, 0.0], [-8.028, 10.034, 0.0], [-8.028, 14.048, 0.0], [-2.007, 2.007, 1.419], [-2.007, 6.021, 1.419], [-10.034, 10.034, 1.419], [2.007, 2.007, 1.419], [-6.021, 6.021, 1.419], [-6.021, 10.034, 1.419], [-2.007, 4.014, 2.838], [-2.007, 8.028, 2.838], [-10.034, 12.041, 2.838], [2.007, 4.014, 2.838], [-6.021, 8.028, 2.838], [-6.021, 12.041, 2.838], [0.0, 0.0, 4.257], [0.0, 4.014, 4.257], [-8.028, 8.028, 4.257], [-8.028, 12.041, 4.257], [-4.014, 4.014, 4.257], [-4.014, 8.028, 4.257], [0.017, 1.997, 5.7], [0.022, 6.005, 5.675], [-8.049, 10.051, 5.687], [-8.047, 14.054, 5.703], [-4.009, 6.013, 5.653], [-4.025, 10.051, 5.655], [-2.002, 5.979, 7.068], [-6.024, 6.037, 7.054], [-6.022, 10.093, 7.084], [2.021, 5.983, 7.12], [-10.054, 10.066, 7.129], [-10.038, 14.044, 7.17], [-2.029, 8.012, 8.396], [-5.989, 8.073, 8.425], [-2.014, 3.974, 8.516], [-6.012, 12.09, 8.564], [-10.04, 12.038, 8.63], [1.986, 4.008, 8.624], [-0.075, 8.018, 9.844], [-3.994, 8.031, 9.862], [-7.935, 8.07, 9.89], [-0.071, 4.02, 10.022], [-7.993, 12.047, 10.029], [-8.051, 16.039, 10.068], [-4.108, 5.993, 11.194], [-3.828, 10.07, 11.195], [-0.294, 6.107, 11.366], [-7.753, 9.98, 11.482], [-0.016, 2.05, 11.556], [-8.071, 14.012, 11.588], [-2.373, 5.729, 13.141], [-5.948, 6.109, 13.11], [-5.471, 10.462, 13.168], [0.942, 4.866, 13.309], [-8.543, 11.773, 13.229], [-11.896, 12.083, 13.319], [1.982, 2.228, 13.428], [-6.4, 13.55, 13.566], [-0.173, 7.634, 13.585], [-1.06, 2.911, 13.698], [-7.622, 8.523, 13.592], [-3.914, 8.074, 13.815], [-10.157, 11.879, 15.538], [-4.123, 5.889, 15.541], [-6.924, 11.209, 15.568], [-3.688, 10.342, 15.512], [2.547, 4.434, 15.604], [-0.772, 5.151, 15.61], [-8.174, 13.883, 15.645], [0.534, 2.45, 15.736], [-8.91, 9.167, 15.724], [-2.02, 7.87, 15.7], [-2.795, 3.208, 15.722], [-5.76, 8.37, 15.729], [0.882, 4.823, 17.92], [-1.137, 2.822, 18.008], [-11.833, 12.175, 17.943], [-9.777, 14.178, 17.972], [-2.515, 5.51, 17.888], [-0.472, 7.445, 17.988], [-5.202, 10.821, 17.862], [-7.262, 8.915, 18.061], [-5.906, 6.136, 17.936], [-3.887, 8.133, 17.84], [-8.502, 11.543, 17.922], [-6.554, 13.57, 18.011], [0.554, 2.521, 20.23], [2.608, 4.53, 20.174], [-8.164, 13.853, 20.365], [-10.133, 11.846, 20.174], [-2.81, 3.17, 20.186], [-0.811, 5.169, 20.181], [-5.53, 8.491, 20.193], [-3.645, 10.555, 20.113], [-2.224, 7.8, 20.168], [-4.2, 5.765, 20.092], [-8.921, 9.142, 20.259], [-6.882, 11.14, 20.258]]}}, {"contact_face": "(100)", "contact_strains_percent": [-3.6, -3.6], "area_angstrom2": 80.6, "formula": "Al41As45Pd33Sc37", "electron_barrier_eV": 0.66, "hole_barrier_eV": 1.33, "interface_energy_J_per_m2": 0.36, "rough_electron_barriers_at_the_semiconductors_upper_and_lower_faces_from_the_field_in_its_middle_eV": [0.54, 0.78], "k_mesh": [4, 4, 1], "largest_force_eV_per_angstrom": 0.061, "relaxation_settled": true, "thickest_mixed_layer_angstrom": 1.4, "contact_atoms": 70, "contact_atoms_over_3.6_angstrom_from_the_semiconductors": 48, "structure_from_the_learned_potential": {"lattice_angstrom": [[4.014, 8.028, 0.0], [-8.028, 4.014, 0.0], [1.278, 2.04, 40.02]], "species": ["Pd", "Pd", "Pd", "Pd", "Pd", "Pd", "Pd", "Pd", "Al", "Sc", "Sc", "Sc", "Sc", "Sc", "Sc", "As", "Pd", "As", "As", "As", "As", "Al", "Al", "Al", "Al", "Al", "As", "As", "As", "As", "As", "Al", "Al", "Al", "Al", "Al", "As", "As", "As", "As", "As", "Al", "Al", "Al", "Al", "Al", "As", "As", "As", "As", "As", "Al", "Al", "Al", "Al", "Al", "As", "As", "As", "As", "As", "Al", "Al", "Al", "Al", "Al", "As", "As", "As", "As", "As", "Al", "Al", "Al", "Al", "Al", "As", "As", "As", "As", "As", "Al", "Al", "Al", "Al", "Al", "As", "As", "As", "As", "As", "Al", "Al", "Al", "Al", "Al", "As", "As", "As", "As", "As", "Sc", "Sc", "Sc", "Sc", "Sc", "Sc", "Sc", "Pd", "Pd", "Pd", "Pd", "Pd", "Pd", "Pd", "Pd", "Sc", "Sc", "Sc", "Sc", "Sc", "Sc", "Sc", "Sc", "Pd", "Pd", "Pd", "Pd", "Pd", "Pd", "Pd", "Pd", "Sc", "Sc", "Sc", "Sc", "Sc", "Sc", "Sc", "Sc", "Pd", "Pd", "Pd", "Pd", "Pd", "Pd", "Pd", "Pd", "Sc", "Sc", "Sc", "Sc", "Sc", "Sc", "Sc", "Sc"], "cartesian_positions_angstrom": [[0.271, 5.46, -14.978], [-3.786, 7.663, -15.013], [-2.605, 4.526, -14.988], [3.195, 6.49, -14.976], [-6.043, 3.503, -14.985], [1.103, 2.521, -14.916], [-0.707, 8.449, -14.938], [-1.786, 1.48, -14.784], [-2.719, 9.545, -13.48], [1.27, 7.178, -13.149], [-2.116, 6.645, -13.138], [-0.779, 3.694, -13.106], [0.173, 0.434, -13.077], [-4.246, 3.458, -13.015], [-5.433, 7.732, -12.829], [-2.442, 1.656, -12.198], [-0.801, 8.894, -12.081], [-4.528, 10.151, -11.634], [-4.001, 5.762, -11.447], [-0.223, 6.033, -11.311], [0.556, 2.343, -11.258], [-2.208, 9.94, -10.347], [-1.549, 2.047, -9.95], [1.816, 6.041, -9.871], [-2.142, 6.026, -9.825], [-5.725, 6.01, -9.711], [-6.02, 3.851, -8.629], [-2.102, 8.122, -8.575], [2.028, 8.082, -8.539], [-2.014, 3.975, -8.504], [-5.98, 8.073, -8.42], [-0.042, 8.085, -7.164], [-7.993, 3.989, -7.126], [-4.052, 3.935, -7.124], [-0.01, 4.017, -7.063], [-3.989, 8.069, -7.02], [-0.006, 10.016, -5.669], [-4.019, 5.984, -5.714], [-4.005, 10.066, -5.645], [0.007, 1.986, -5.696], [-0.005, 6.066, -5.718], [2.007, 6.021, -4.257], [-2.007, 2.007, -4.257], [-2.007, 6.021, -4.257], [-2.007, 10.034, -4.257], [-6.021, 6.021, -4.257], [2.007, 8.028, -2.838], [-2.007, 4.014, -2.838], [-2.007, 8.028, -2.838], [-6.021, 4.014, -2.838], [2.007, 4.014, -2.838], [-4.014, 8.028, -1.419], [4.014, 8.028, -1.419], [0.0, 4.014, -1.419], [0.0, 8.028, -1.419], [-4.014, 4.014, -1.419], [-4.014, 10.034, 0.0], [0.0, 2.007, 0.0], [0.0, 6.021, 0.0], [-4.014, 2.007, 0.0], [-4.014, 6.021, 0.0], [-2.007, 6.021, 1.419], [-2.007, 10.034, 1.419], [-6.021, 6.021, 1.419], [2.007, 6.021, 1.419], [-2.007, 2.007, 1.419], [-2.007, 8.028, 2.838], [-6.021, 4.014, 2.838], [2.007, 4.014, 2.838], [2.007, 8.028, 2.838], [-2.007, 4.014, 2.838], [0.0, 4.014, 4.257], [0.0, 8.028, 4.257], [-4.014, 4.014, 4.257], [-4.014, 8.028, 4.257], [0.0, 0.0, 4.257], [-0.008, 6.017, 5.683], [-4.008, 1.999, 5.689], [-4.019, 6.028, 5.689], [-4.005, 10.036, 5.684], [-0.001, 2.007, 5.707], [2.006, 6.018, 7.07], [-2.012, 6.048, 7.092], [-1.999, 10.003, 7.093], [-2.013, 2.011, 7.113], [-6.016, 6.019, 7.11], [-5.995, 3.977, 8.51], [-2.025, 4.052, 8.518], [1.978, 8.002, 8.518], [-5.992, 8.051, 8.524], [-2.005, 8.024, 8.575], [-4.017, 11.977, 9.871], [0.007, 4.076, 9.888], [-4.014, 4.024, 9.959], [0.009, 8.063, 9.995], [-4.019, 7.995, 9.995], [0.004, 1.995, 11.156], [-3.901, 10.045, 11.465], [-0.091, 6.016, 11.479], [-3.815, 2.114, 11.553], [-4.221, 5.923, 11.576], [-5.928, 3.254, 12.978], [-2.086, 4.841, 13.013], [2.026, 6.058, 13.158], [-0.473, 8.158, 13.224], [-6.521, 6.611, 13.18], [-1.534, 1.487, 13.184], [-3.557, 7.936, 13.227], [-4.499, 5.407, 14.613], [-3.556, 2.672, 14.636], [-7.495, 4.612, 14.908], [-0.559, 3.441, 14.924], [-2.33, 9.533, 15.016], [-1.722, 6.595, 15.029], [1.484, 7.808, 15.046], [-5.51, 8.304, 15.047], [-6.536, 6.484, 16.63], [-5.487, 3.578, 16.508], [-2.572, 4.513, 16.518], [-1.516, 1.589, 16.64], [-4.521, 10.542, 16.42], [-3.55, 7.51, 16.678], [-0.493, 8.604, 16.663], [0.477, 5.567, 16.397], [-5.569, 8.569, 18.253], [-4.531, 5.517, 18.412], [-1.504, 6.528, 18.264], [-0.521, 3.601, 18.253], [-7.537, 4.485, 18.285], [-2.535, 9.584, 18.267], [-3.536, 2.573, 18.4], [1.512, 7.528, 18.249], [-6.548, 6.555, 20.005], [-5.55, 3.523, 20.024], [-2.515, 4.57, 20.042], [-1.516, 1.524, 19.986], [-4.536, 10.536, 19.968], [-3.517, 7.562, 20.051], [-0.527, 8.541, 20.028], [0.488, 5.559, 19.968], [-5.524, 8.535, 21.706], [-4.526, 5.577, 21.776], [-1.538, 6.552, 21.783], [-0.546, 3.548, 21.669], [-7.557, 4.526, 21.672], [-2.534, 9.53, 21.773], [-3.498, 2.554, 21.723], [1.502, 7.547, 21.694], [-6.611, 6.576, 23.425], [-5.52, 3.547, 23.382], [-2.522, 4.549, 23.542], [-1.497, 1.539, 23.421], [-4.549, 10.53, 23.424], [-3.518, 7.54, 23.616], [-0.473, 8.568, 23.432], [0.489, 5.507, 23.397]]}, "structure_relaxed_in_r2scan": {"lattice_angstrom": [[4.014, 8.028, 0.0], [-8.028, 4.014, 0.0], [1.286, 2.036, 40.037]], "species": ["Pd", "Pd", "Pd", "Pd", "Pd", "Pd", "Pd", "Pd", "Al", "Sc", "Sc", "Sc", "Sc", "Sc", "Sc", "As", "Pd", "As", "As", "As", "As", "Al", "Al", "Al", "Al", "Al", "As", "As", "As", "As", "As", "Al", "Al", "Al", "Al", "Al", "As", "As", "As", "As", "As", "Al", "Al", "Al", "Al", "Al", "As", "As", "As", "As", "As", "Al", "Al", "Al", "Al", "Al", "As", "As", "As", "As", "As", "Al", "Al", "Al", "Al", "Al", "As", "As", "As", "As", "As", "Al", "Al", "Al", "Al", "Al", "As", "As", "As", "As", "As", "Al", "Al", "Al", "Al", "Al", "As", "As", "As", "As", "As", "Al", "Al", "Al", "Al", "Al", "As", "As", "As", "As", "As", "Sc", "Sc", "Sc", "Sc", "Sc", "Sc", "Sc", "Pd", "Pd", "Pd", "Pd", "Pd", "Pd", "Pd", "Pd", "Sc", "Sc", "Sc", "Sc", "Sc", "Sc", "Sc", "Sc", "Pd", "Pd", "Pd", "Pd", "Pd", "Pd", "Pd", "Pd", "Sc", "Sc", "Sc", "Sc", "Sc", "Sc", "Sc", "Sc", "Pd", "Pd", "Pd", "Pd", "Pd", "Pd", "Pd", "Pd", "Sc", "Sc", "Sc", "Sc", "Sc", "Sc", "Sc", "Sc"], "cartesian_positions_angstrom": [[0.272, 5.468, -14.967], [-3.77, 7.66, -14.998], [-2.638, 4.532, -14.967], [3.213, 6.476, -14.883], [-6.021, 3.492, -14.978], [1.135, 2.539, -14.899], [-0.727, 8.469, -14.952], [-1.843, 1.485, -14.741], [-2.705, 9.54, -13.505], [1.234, 7.207, -13.137], [-2.116, 6.64, -13.132], [-0.761, 3.705, -13.109], [0.194, 0.484, -13.067], [-4.232, 3.44, -12.999], [-5.413, 7.717, -12.834], [-2.438, 1.673, -12.146], [-0.812, 8.898, -12.108], [-4.503, 10.165, -11.648], [-3.995, 5.738, -11.421], [-0.226, 6.034, -11.28], [0.551, 2.415, -11.222], [-2.172, 9.924, -10.364], [-1.534, 2.045, -9.936], [1.826, 6.033, -9.893], [-2.142, 6.024, -9.826], [-5.722, 5.992, -9.717], [-6.023, 3.84, -8.615], [-2.101, 8.113, -8.562], [2.027, 8.07, -8.533], [-2.018, 3.977, -8.491], [-5.975, 8.069, -8.422], [-0.042, 8.075, -7.168], [-7.996, 3.987, -7.128], [-4.056, 3.934, -7.122], [-0.005, 4.017, -7.069], [-3.989, 8.065, -7.018], [-0.006, 10.011, -5.659], [-4.022, 5.982, -5.698], [-4.006, 10.066, -5.634], [0.005, 1.988, -5.684], [-0.004, 6.06, -5.703], [2.007, 6.021, -4.257], [-2.007, 2.007, -4.257], [-2.007, 6.021, -4.257], [-2.007, 10.034, -4.257], [-6.021, 6.021, -4.257], [2.007, 8.028, -2.838], [-2.007, 4.014, -2.838], [-2.007, 8.028, -2.838], [-6.021, 4.014, -2.838], [2.007, 4.014, -2.838], [-4.014, 8.028, -1.419], [4.014, 8.028, -1.419], [0.0, 4.014, -1.419], [0.0, 8.028, -1.419], [-4.014, 4.014, -1.419], [-4.014, 10.034, 0.0], [0.0, 2.007, 0.0], [0.0, 6.021, 0.0], [-4.014, 2.007, 0.0], [-4.014, 6.021, 0.0], [-2.007, 6.021, 1.419], [-2.007, 10.034, 1.419], [-6.021, 6.021, 1.419], [2.007, 6.021, 1.419], [-2.007, 2.007, 1.419], [-2.007, 8.028, 2.838], [-6.021, 4.014, 2.838], [2.007, 4.014, 2.838], [2.007, 8.028, 2.838], [-2.007, 4.014, 2.838], [0.0, 4.014, 4.257], [0.0, 8.028, 4.257], [-4.014, 4.014, 4.257], [-4.014, 8.028, 4.257], [0.0, 0.0, 4.257], [-0.006, 6.018, 5.67], [-4.004, 2.002, 5.678], [-4.021, 6.026, 5.678], [-4.006, 10.037, 5.671], [-0.0, 2.008, 5.691], [2.007, 6.02, 7.073], [-2.012, 6.041, 7.091], [-1.999, 10.013, 7.091], [-2.007, 2.012, 7.118], [-6.02, 6.019, 7.115], [-5.995, 3.981, 8.506], [-2.026, 4.05, 8.514], [1.984, 8.004, 8.507], [-6.0, 8.052, 8.512], [-2.006, 8.026, 8.545], [-4.017, 11.975, 9.875], [0.006, 4.078, 9.893], [-4.013, 4.021, 9.968], [0.007, 8.069, 9.97], [-4.02, 7.987, 9.968], [-0.001, 1.996, 11.136], [-3.896, 10.011, 11.419], [-0.095, 6.052, 11.436], [-3.832, 2.086, 11.506], [-4.202, 5.952, 11.519], [-5.964, 3.21, 13.031], [-2.056, 4.877, 13.056], [2.027, 6.062, 13.14], [-0.475, 8.182, 13.22], [-6.517, 6.547, 13.203], [-1.542, 1.553, 13.207], [-3.558, 7.912, 13.219], [-4.49, 5.394, 14.607], [-3.574, 2.676, 14.632], [-7.519, 4.563, 14.903], [-0.536, 3.49, 14.92], [-2.356, 9.521, 15.013], [-1.708, 6.605, 15.023], [1.501, 7.823, 15.008], [-5.528, 8.289, 15.004], [-6.543, 6.483, 16.632], [-5.493, 3.572, 16.506], [-2.57, 4.513, 16.508], [-1.514, 1.593, 16.646], [-4.53, 10.528, 16.431], [-3.558, 7.507, 16.674], [-0.491, 8.6, 16.653], [0.48, 5.577, 16.398], [-5.575, 8.585, 18.242], [-4.531, 5.516, 18.42], [-1.491, 6.526, 18.242], [-0.507, 3.608, 18.237], [-7.547, 4.474, 18.27], [-2.55, 9.581, 18.242], [-3.54, 2.568, 18.408], [1.516, 7.509, 18.254], [-6.541, 6.565, 20.009], [-5.558, 3.515, 20.027], [-2.508, 4.576, 20.027], [-1.516, 1.521, 19.984], [-4.546, 10.525, 20.009], [-3.519, 7.57, 20.05], [-0.531, 8.53, 20.026], [0.49, 5.556, 20.013], [-5.514, 8.529, 21.768], [-4.533, 5.582, 21.782], [-1.544, 6.561, 21.8], [-0.539, 3.539, 21.643], [-7.555, 4.525, 21.666], [-2.534, 9.533, 21.788], [-3.495, 2.547, 21.721], [1.513, 7.55, 21.728], [-6.62, 6.571, 23.487], [-5.509, 3.547, 23.382], [-2.502, 4.543, 23.524], [-1.485, 1.544, 23.452], [-4.532, 10.538, 23.474], [-3.519, 7.538, 23.628], [-0.472, 8.568, 23.458], [0.492, 5.504, 23.454]]}}], "notes_on_the_results": {"notes": ["in cells 1, 2, 3 and 4 the two interfaces together are rich in the semiconductor's anions, as the search could choose among a face's endings and add atoms; a real contact with fewer to draw on could have another barrier", "the chemical potentials given are in the middle of the range that the two crystals allow; the search could add or remove atoms at those, as if from a reservoir, and the interface energy includes what that gained; had the two crystals been their only source, with pure elements left over, the same cells would give about 0.9 J/m², or less if those elements reacted in turn", "in 2 of its 4 cells the two crystals have mixed, so the interface isn't abrupt: the barrier there is that of the mixed layer found, and not of the contact's own crystal and face, and the interface energy includes the heat of that reaction, as far as this thin cell and short search let it go"]}, "run_times": ["structure search with the learned potential PET-MAD, 4 runs (156 to 177 atoms): 538 to 773 s each on 16 vCPUs (AMD EPYC).", "r²SCAN relaxation in our DFT code, 4 runs (156 to 177 atoms): 181 to 351 s each on 16 vCPUs (AMD EPYC, Intel Xeon).", "r²SCAN single point in our DFT code (166 atoms): 1,205 s on 16 vCPUs (Intel Xeon).", "r²SCAN single point in our DFT code, 3 runs (156 to 177 atoms): 99 to 377 s each on 60 vCPUs (AMD EPYC)."]}